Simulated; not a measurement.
{"formula": "La6Al2GeS14", "space_group": "P3", "property": "Seebeck coefficient against doping and temperature", "of": {"carriers": "holes"}, "method": {"name": "Boltzmann equation at a constant relaxation time, on HSE06's bands with spin–orbit coupling, as our own script fitted them to its levels and r²SCAN's", "program": "The DFT code and BoltzTraP2 26.3.1", "known_error": "In our only tests with gaps over 1 eV in r²SCAN, on three oxides and TiCoSb, whose gaps reach 2.2 eV, it fell short of all 14 measured coefficients, typically by a third. Our checks add no k-points between the lines that a note describes, so a value can occasionally be off by several times what they show, above all where many bands cross near an edge, as in a supercell."}, "notes": ["Each mass is that of one parabolic band with as many holes and the same conductivity or Seebeck coefficient.", "The values without an axis are for grains of all orientations side by side.", "While one sign of carrier conducts, the coefficient depends on how the relaxation time changes with energy, and not on its length. The second set of values has scattering in proportion to the density of states, which in doped crystals missed measurements by more, nearly always falling short, and sometimes had the wrong sign.", "Doping only moves the Fermi level in the static crystal's bands, which is crude at 10²¹ per cm³. Phonon drag and polarons are left out, and whether the crystal can be so doped or so heated isn't calculated.", "The remaining notes are on the crystal's structure and ground state.", "The gap in r²SCAN is typically 20 to 30% too narrow, by our tests."], "structure": {"cell": {"a": 10.289, "c": 5.936}, "sites": [["La", "3d", 0.102, 0.2993, 0], ["La", "3d", 0.4598, 0.4321, 0.5129], ["Al", "1a", 0, 0, 0.586], ["Al", "1b", "1/3", "2/3", 0.7409], ["Ge", "1c", "2/3", "1/3", 0.0893], ["S", "1a", 0, 0, 0.2146], ["S", "1c", "2/3", "1/3", 0.7216], ["S", "3d", 0.1026, 0.5805, 0.9676], ["S", "3d", 0.1825, 0.4351, 0.512], ["S", "3d", 0.231, 0.1462, 0.7311], ["S", "3d", 0.4407, 0.1857, 0.2361]], "relaxed_in": "r²SCAN", "starting_structure": "a guess, made by putting other elements into another crystal's structure, and relaxing or resizing it with learned potentials"}, "values": {"net_doping_per_cm3": [1e+18, 1e+19, 1e+20, 1e+21], "seebeck_coefficient_microvolt_per_K": {"300 K": [487, 294, 132, 39], "600 K": [606, 410, 224, 80], "900 K": [674, 476, 283, 117]}, "seebeck_coefficient_with_scattering_by_density_of_states_microvolt_per_K": {"300 K": [415, 222, 61, 8], "600 K": [520, 323, 138, 15], "900 K": [588, 390, 198, 40]}, "seebeck_coefficient_by_axis_microvolt_per_K": {"a": {"300 K": [502, 309, 145, 46], "600 K": [618, 421, 233, 92], "900 K": [685, 488, 294, 128]}, "c": {"300 K": [481, 287, 126, 35], "600 K": [601, 404, 220, 73], "900 K": [668, 470, 277, 110]}}, "conductivity_over_relaxation_time_1e18_per_ohm_m_s": {"300 K": [0.033, 0.32, 2.7, 15], "600 K": [0.023, 0.22, 2.0, 13], "900 K": [0.016, 0.16, 1.5, 11]}, "conductivity_over_relaxation_time_by_axis_1e18_per_ohm_m_s": {"a": {"300 K": [0.014, 0.14, 1.3, 7.3], "600 K": [0.011, 0.11, 1.0, 6.9], "900 K": [0.0083, 0.083, 0.8, 6.0]}, "c": {"300 K": [0.07, 0.68, 5.4, 30], "600 K": [0.046, 0.45, 4.1, 25], "900 K": [0.032, 0.32, 3.0, 21]}}, "fermi_level_below_the_valence_band_top_eV": {"300 K": [-0.08, -0.02, 0.06, 0.22], "600 K": [-0.24, -0.12, 0.01, 0.2], "900 K": [-0.43, -0.25, -0.06, 0.16]}, "conductivity_mass_in_electron_masses": {"300 K": [0.85, 0.87, 1.1, 1.9], "600 K": [1.2, 1.3, 1.4, 2.2], "900 K": [1.7, 1.7, 1.8, 2.6]}, "seebeck_mass_in_electron_masses": {"300 K": [0.95, 0.97, 1.1, 1.3], "600 K": [1.2, 1.2, 1.3, 1.4], "900 K": [1.4, 1.4, 1.4, 1.4]}, "highest_power_factor_over_relaxation_time_1e10_W_per_m_K2_s": {"300 K": 4.8, "600 K": 12, "900 K": 17}, "doping_at_that_power_factor_per_cm3": {"300 K": 3e+20, "600 K": 3e+20, "900 K": 4e+20}, "seebeck_coefficient_at_that_power_factor_microvolt_per_K": {"300 K": 91, "600 K": 153, "900 K": 170}, "with_a_coefficient_of_at_least_100_microvolt_per_K": {"highest_power_factor_over_relaxation_time_1e10_W_per_m_K2_s": {"300 K": 4.7}, "doping_at_that_power_factor_per_cm3": {"300 K": 2e+20}, "seebeck_coefficient_at_that_power_factor_microvolt_per_K": {"300 K": 101}}, "gap_of_these_bands_eV": 2.93}, "ground_state": {"method": "r²SCAN", "program": "dft", "energy_above_hull_meV_per_atom": 1, "magnetic_order": "none"}, "notes_on_the_results": {"notes": ["The bands are r²SCAN's, corrected by a fit to HSE06's own levels at 33 k-points. Near the edges the fit misses a point that is left out of it by about 7 meV, on average.", "The bands have a gap of 2.93 eV, against a gap of 2.41 eV in r²SCAN with spin–orbit coupling. HSE06 places f bands only roughly, so these results would be unreliable if the narrow f bands of La lay near a band edge, which this calculation doesn't tell.", "Within 0.3 eV of their top, the valence bands have maxima at Γ (one valley), at Γ (one valley, 0.10 eV lower) and at Γ (one valley, 0.25 eV lower).", "The sums count the calculated bands' states within 1.2 eV of the band edges, with BoltzTraP2's limit on the Fermi function's argument (fd._FD_XMAX) set to 60. For the second set, our script finds the mean squared velocity at each energy in bins of 0.005 meV, on up to eight randomly shifted k-meshes.", "BoltzTraP2 interpolated the bands from 633 k-points that symmetry leaves distinct, and misses further points near the edges by about 2 meV. The crystal's lattice planes lie up to 8.9 Å apart, so each k-point near a band edge was put on a line of 16 across the zone, at right angles to those planes. As a check, the sums were repeated with lines of half as many, with other random shifts. That changes the given tables of Seebeck coefficients and conductivities by 2% or less, with a coefficient's size taken as at least 86 μV/K and at most 500.", "The highest power factor is sought among the dopings of 10¹⁷ to 10²¹ per cm³ that give the coefficient the carriers' own sign, and leave the Fermi level within 0.5 eV of the gap. At 300 K its coefficient is under 100 μV/K in size, so the carriers' own conduction of heat would leave a poor thermoelectric."]}, "run_times": {"this_property": ["r²SCAN+SOC single point with band energies, 6 runs (23 atoms, 24 k-points): from 44 s (bands at 3 k-points) to 91 s (bands at 22 k-points) on 16 vCPUs, summing to 6.7 min.", "Gaussian-process model of a hybrid's correction to the bands, 3 runs: 1 to 3 s each on 4 vCPUs (Intel Xeon), summing to 5 s.", "HSE06+SOC single point with band energies, 3 runs (23 atoms, 9 k-points, light settings): from 4.6 min (bands at 9 k-points) to 9.0 min (bands at 12 k-points) on 32 vCPUs, summing to 22 min.", "r²SCAN+SOC single point with band energies, 7 runs (23 atoms, 24 k-points, bands at 70 k-points): 2.0 to 10 min each on 16 vCPUs (Intel Xeon), summing to 41 min.", "BoltzTraP2, band interpolation and Boltzmann transport, 2 runs (23 atoms, 42 bands): 57 s (249 irreducible k-points) and 58 s (633 irreducible k-points) on 4 vCPUs (AMD EPYC).", "BoltzTraP2, band interpolation and search for valleys (23 atoms, 42 bands, 149 irreducible k-points): 4 s on 4 vCPUs (AMD EPYC).", "Together these used 25 vCPU-hours."]}}